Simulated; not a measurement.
{"molecule": "BF", "what": "The cross section and rate for the ionisation of boron monofluoride by electrons, with its polarisability, in the gas", "formula": "BF", "about": "Each species is calculated as one molecule in vacuum, in its lowest form found. Molecules are chosen to fill series, and some have never been made.", "series": ["The ions of MF, in the gas", "The ions of BX, in the gas", "The ions of BHₙF, in the gas", "The ions of BMeₙF, in the gas", "The ions of BFₙ, in the gas", "The ions of BFClₙ, in the gas", "The ions of BFBrₙ, in the gas", "The ions of BFIₙ, in the gas", "The ions of BF(NH2)ₙ, in the gas", "The ions of BF(OH)ₙ, in the gas"], "method": {"structure": "The lowest form found of the neutral, a singlet, from starts that the learned potential OrbMol-v2 proposed. It was relaxed in ωB97X-D3(BJ), in PySCF.", "cross_section": "The binary-encounter-Bethe (BEB) model of Kim and Rudd (Phys. Rev. A 50, 3954), a formula with no fitted constant, on the binding and kinetic energies of Hartree–Fock orbitals from PySCF 2.15.1. Those are in def2-TZVP. The level with the largest share (100%) of the orbital that ωB97X-D3(BJ)'s ion lacks is moved to ωB97M-V's vertical ionisation energy, as is any that lies above that, and the others keep Hartree–Fock's energies, which are often too deep. The rates depend strongly on those levels, so they're rougher than the peak. It's the total over all the ions that a collision gives, but leaves out excitation followed by autoionisation. Orbitals of like energies are listed together.", "on_G₀W₀'s_levels": "The same sum, on ωB97X-D3(BJ)'s orbitals in that basis, with their binding energies from PySCF's G₀W₀ (density-fitted, by analytic continuation), and with no level moved. Each estimates a band of the photoelectron spectrum, without spin–orbit coupling, though beyond about 20 eV a real band often breaks up into satellites. Levels that DFT puts deeper than 40 eV only keep DFT's energies, and are marked so. A level's make-up is Löwdin's, in the free atoms' orbitals.", "dipole_and_polarisability": "ωB97M-V without its VV10 term, in PySCF, with all electrons in x2c-TZVPPall and diffuse functions. The polarisability is the electronic part alone, from the dipole in small static fields."}, "checks_against_measurements": ["On 13 measured peak cross sections of main-group molecules (etchants, CO2 and halides of Si, Ga, Ge and Sn), BEB on Hartree–Fock's levels is off by a mean of 1.54 Å² (20.6%), and it misses the limits that were set beforehand (20% in values, 50% in their differences, and 85% of those with the right sign). Its mean signed error is -9.8%, and its largest is 3.71 Å². Its differences between related molecules are 38% off, and 10 of the 11 that are clearly not zero have the right sign. On those 13, BEB on G₀W₀'s levels is off by 22.7%, and misses the limits too. On 7 more (alcohols, oxides of nitrogen and C2H2), which are too few to judge, the two are off by 12.5% and 20.6%, or 16.1% and 19.5% with a rough value for SiMe4.", "The rates, and the cross sections away from the peak, aren't checked.", "On 240 measured photoelectron bands up to 20 eV, of 50 small closed-shell molecules with no metal (matched in order), G₀W₀ is off by a mean of 0.24 eV (1.6%) and at most 1.0 eV, which passes the limit of 3% that was set beforehand. On 58 measured first bands of closed shells, many with heavy atoms, G₀W₀ is off by a mean of 0.15 eV (1.3%) and at most 0.5 eV, which passes the limit of 3% that was set beforehand. Radicals' aren't checked.", "On 16 measured polarisabilities (of hydrides, halides, three metallocenes and OsO4), ωB97M-V is off by a mean of 0.31 Å³ (3.6%), which passes the limit of 6% that was set beforehand, as do its trends. Its mean signed error is -2.2%, and its largest is 0.93 Å³. Its differences between related molecules are 11% off, and 23 of the 23 that are clearly not zero have the right sign."], "vertical_ionisation_energy_eV": {"ωB97M-V": 11.16, "PBE0-D3(BJ)": 10.94, "r²SCAN-D4": 10.76, "B2GP-PLYP-D3(BJ)": 10.97, "CCSD(T)": 11.2}, "Hartree–Fock_orbitals_[binding_eV,kinetic_eV,electrons]": [[11.0, 27.4, 2, "moved to the ionisation energy"], [20.2, 81.0, 4], [23.2, 84.3, 2], [46.1, 104.1, 2], [209.8, 297.1, 2], [717.7, 1013.3, 2]], "BEB_cross_section_Å²": {"12 eV": 0.0917, "15 eV": 0.426, "20 eV": 0.864, "30 eV": 1.68, "50 eV": 2.43, "70 eV": 2.67, "100 eV": 2.69, "200 eV": 2.28, "500 eV": 1.43, "1000 eV": 0.896}, "its_peak": {"eV": 87, "Å²": 2.71}, "BEB_rate_coefficient_for_Maxwellian_electrons_m³_per_s": {"kT = 2 eV": {"value": 5.8e-17, "with_the_methods'_highest_and_lowest_ionisation_energies": [5.7e-17, 7.6e-17]}, "kT = 3 eV": {"value": 5e-16, "with_the_methods'_highest_and_lowest_ionisation_energies": [4.9e-16, 6.1e-16]}, "kT = 5 eV": {"value": 3.3e-15, "with_the_methods'_highest_and_lowest_ionisation_energies": [3.2e-15, 3.7e-15]}, "kT = 10 eV": {"value": 1.7e-14, "with_the_methods'_highest_and_lowest_ionisation_energies": [1.7e-14, 1.9e-14]}}, "on_G₀W₀'s_levels": {"G₀W₀_levels_[binding_eV,kinetic_eV,electrons,make-up]": [[11.1, 29.6, 2, "75% B 2s"], [18.6, 81.2, 4, "91% F 2p"], [21.4, 85.6, 2, "86% F 2p"], [40.4, 104.8, 2, "82% F 2s"], [189.3, 296.4, 2, "100% B 1s", "DFT's"], [676.1, 1012.8, 2, "100% F 1s", "DFT's"]], "BEB_cross_section_Å²": {"12 eV": 0.0985, "15 eV": 0.425, "20 eV": 0.9, "30 eV": 1.79, "50 eV": 2.6, "70 eV": 2.86, "100 eV": 2.89, "200 eV": 2.45, "500 eV": 1.54, "1000 eV": 0.961}, "its_peak": {"eV": 88, "Å²": 2.9}, "BEB_rate_coefficient_for_Maxwellian_electrons_m³_per_s": {"kT = 2 eV": 5.9e-17, "kT = 3 eV": 5.1e-16, "kT = 5 eV": 3.4e-15, "kT = 10 eV": 1.8e-14}, "agreement": "Its first level, at 11.08 eV, is 1% below ωB97M-V's vertical ionisation energy. Its peak is 7% above that on Hartree–Fock's levels, and its rate at kT = 3 eV is 2% above theirs."}, "in_ωB97M-V": {"dipole_moment_D": 0.91, "mean_polarisability_Å³": 3.04}, "atoms_in_ωB97X-D3(BJ)_Å": "B 0.000 0.000 0.000; F -0.044 -1.077 0.671", "run_times": ["ωB97X-D3(BJ) relaxations of a neutral species, with its vibrations, and its single points in four functionals and with spin–orbit coupling, and its ions at that structure, its Hartree–Fock orbitals and its dipole in small fields, in PySCF (2 atoms): 24 s on 4 vCPUs (AMD EPYC).", "ωB97X-D3(BJ) single points of a neutral and its cation, with the neutral's Hartree–Fock orbitals and G0W0 levels, in PySCF (2 atoms): 7 s on 4 vCPUs (AMD EPYC)."]}